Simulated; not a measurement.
{"film": "amorphous TiO₂", "guest": "La", "charge": "+3", "method": "Plane-wave PAW DFT in our DFT code, at Γ, in fixed periodic cells with one added atom of the guest. Many starts were proposed by a learned potential, and r²SCAN found every structure here, with a cutoff of 330 eV, coarse grids and a held total spin. Energies are single points at those structures, with a free spin and the program's search for lower electronic states, in r²SCAN, r²SCAN+rVV10 and PBEsol at 570 eV, and in HSE06 and DD-PBE0 at 510 eV. (The cutoffs are smooth, and the program's warnings quote their upper ends, 10% higher.) Another method may prefer another site, spin or path than r²SCAN's. DD-PBE0 is PBE0 with 1/ε∞ of exact exchange, here 0.18. A full shell with a wide gap was tested for a magnetic state only in r²SCAN. There is no spin–orbit coupling, and no thermal or zero-point term. A cell's highest filled and lowest empty Kohn–Sham levels are given where they lie at the guest, shifted for its images, which can put them outside the gap.", "cells": "The film is modelled by 6 periodic cells, with no surface, which were chosen from 8 for a low energy and a wide gap. First the learned potential PET-MAD-S 1.6 quenched them from the melt at a median rate of about 50 K/ps, with springs to keep hot anions from pairing. r²SCAN, in an earlier build of our DFT code, then aged each by keeping whichever of over 100 local disturbances lowered it, and r²SCAN+rVV10 relaxed it to zero stress. This record uses 3 of them.", "check_against_measurements": "This film and charge haven't been checked. In the method's main check, which it missed, singly charged ions' barriers in SiO₂ and As₂Se₃ were about a quarter too low. Six looser comparisons were from 56% too low to 31% too high, and four disputed or doubtful measurements were missed by factors of 2 to 9.", "known_errors": "Cells' barriers scatter by a median 21% of their mean. A missed chain leaves a barrier too high, and a missed site too low. Searched twice as hard from another seed, 11 barriers under 2.8 eV moved by a mean of 7% (37% at worst). Higher ones are usually too high: 11 moved by a mean of 12% (39% at worst), mostly downwards. The RPA, at r²SCAN's structures, differed from 113 full shells' barriers by a mean of 4%, and VASP's r²SCAN from 14 barriers by 1%. In cells four times as large, 9 barriers at charge +1 moved by a mean of 1.4%, and 3 other saddles weren't found again. Real films have rarer and deeper traps, and other defects, than a few small cells do.", "film_alone": {"atoms_in_a_cell": {"O": 72, "Ti": 36}, "density_g_per_cm3": 3.83, "r²SCAN_permittivity_at_Γ_as_a_median_of_three_cells": {"static": 33.0, "optical": 5.44}, "gap_at_Γ_eV": {"r²SCAN": 3.01, "r²SCAN+rVV10": 3.01, "PBEsol": 2.63, "HSE06": 4.2, "DD-PBE0": 4.3}}, "definitions": "A cell's barrier is the highest top on the lowest chain of hops found that takes the guest from its lowest site to a site at least 10 Å away, and counts from the lowest site. The search, in r²SCAN, pulled the guest from the low sites in many directions, ran elastic bands between some of them, converged the saddles that mattered, and relaxed to both sides of each. The other methods were run only at the first site and r²SCAN's one or two highest tops, so they can miss their own highest. It's that atom's own barrier, with no field and no other defect. The charge is the whole cell's, and the barrier has no correction for its images. The film's strain energy is that of its atoms as they stand, with the guest taken away, over the untouched film. Its lasting change compares the last site with the first, each emptied and relaxed. Two of the film's atoms count as bonded up to 0.33 Å over their covalent radii's sum, unless both are Si, Ge, B or P and they share two or more N, O or C neighbours. A bond is listed as broken or made only if their distance also changes by over 0.5 Å, and a metal's contacts with metals, Si or Ge aren't listed.", "this_charge's_mean_energy_over_the_stablest_at_mid-gap_eV": {"r²SCAN": 0.0, "HSE06": 0.0}, "mean_barrier_eV": {"r²SCAN": 3.88, "r²SCAN+rVV10": 3.87, "PBEsol": 3.61, "HSE06": 4.03, "DD-PBE0": 3.92}, "methods_spread_percent_of_r²SCAN's": 11, "methods_agree_on_the_cells'_order": false, "rates": {"about": "log₁₀ of the rate a second of such a move, from each method's mean barrier, with an assumed prefactor of 10¹³ a second, no field, and the film and the charge unchanged. An error of 0.2 eV is 1.5 powers of ten at 400 °C.", "100 °C": {"r²SCAN": -39.4, "r²SCAN+rVV10": -39.3, "PBEsol": -35.8, "HSE06": -41.4, "DD-PBE0": -39.9, "r²SCAN's_slowest_and_fastest_cells": [-48.6, -26.8]}, "400 °C": {"r²SCAN": -16.0, "r²SCAN+rVV10": -16.0, "PBEsol": -14.0, "HSE06": -17.2, "DD-PBE0": -16.3, "r²SCAN's_slowest_and_fastest_cells": [-21.1, -9.1]}}, "by_cell": {"cell 1": {"search": "14 paths that a learned potential proposed, 249 pulls and 9 bands met 150 sites and 63 converged saddles, in 15,381 force calls, of which the last 4,997 gained little or nothing.", "barrier_eV": {"r²SCAN": 4.12, "r²SCAN+rVV10": 4.09, "PBEsol": 3.87, "HSE06": 4.57, "DD-PBE0": 4.37}, "r²SCAN": {"lowest_site": {"film's_bonds_changed": {"broken": {"Ti–O": 4}, "made": {"Ti–O": 3}}, "neighbours_Å": "O 2.32, O 2.33, O 2.34, O 2.43, O 2.67, O 2.91, O 2.92", "guest's_Bader_charge_e": 2.26, "cell's_moment_μB": 0, "film's_strain_energy_eV": 2.36, "atoms_within_3.6_Å_of_the_guest_xyz": "O -0.56 -0.79 -2.11; O 0.67 -1.34 1.78; O -0.39 2.16 0.82; O 2.04 1.32 0.09; O -2.59 0.54 0.34; O -1.41 2.05 -1.52; O -1.75 -1.08 2.08; O 0.79 0.95 2.96; O 2.84 -0.55 -1.61; Ti -2.22 2.56 0.19; Ti -0.17 -0.71 3.36; Ti 1.10 3.21 0.74; Ti -1.48 0.74 -3.07"}, "highest_top": {"distance_from_the_lowest_site_Å": 4.6, "film's_bonds_changed_since_then": {"broken": {"Ti–O": 10}, "made": {"Ti–O": 14}}, "neighbours_Å": "O 2.10, O 2.37, O 2.50, O 2.52, O 2.72, O 2.78, O 2.89, O 2.95, O 3.07", "guest's_Bader_charge_e": 2.19, "cell's_moment_μB": 0, "film's_strain_energy_eV": 6.32, "atoms_within_3.6_Å_of_the_guest_xyz": "O -0.23 -1.30 -1.63; O -0.23 0.93 2.17; O -1.47 -1.50 1.36; O 1.41 2.06 0.34; O 1.07 -2.32 0.91; O 1.19 1.18 -2.22; O -1.10 2.67 -0.11; O -2.59 0.55 -1.31; O 2.32 0.13 2.02; Ti 0.49 2.81 -1.26; Ti 1.46 1.80 2.28; Ti -1.35 -0.28 2.97; Ti -0.88 -2.94 -1.66; Ti -0.58 -2.96 1.85; O 0.24 -1.62 3.15"}, "hops": [{"top_eV": 0.99, "neighbours_at_the_top_Å": "O 2.27, O 2.36, O 2.36, O 2.38, O 2.59, O 2.71", "next_site_eV": 0.72, "neighbours_there_Å": "O 2.43, O 2.43, O 2.46, O 2.54, O 2.59, O 2.69, O 2.73, O 2.75, O 2.81, O 3.06, O 3.16", "guest_moves_Å": 2.5, "film's_largest_move_Å": 0.8, "lesser_sites_passed": 2}, {"top_eV": 1.08, "neighbours_at_the_top_Å": "O 2.42, O 2.44, O 2.47, O 2.53, O 2.64, O 2.65, O 2.74, O 2.77, O 2.79, O 3.07, O 3.18", "next_site_eV": 0.81, "neighbours_there_Å": "O 2.41, O 2.42, O 2.46, O 2.53, O 2.53, O 2.63, O 2.74, O 2.78, O 2.95, O 3.18", "guest_moves_Å": 0.1, "film's_largest_move_Å": 1.1, "lesser_sites_passed": 1}, {"top_eV": 4.12, "neighbours_at_the_top_Å": "O 2.10, O 2.37, O 2.50, O 2.52, O 2.72, O 2.78, O 2.89, O 2.95, O 3.07", "next_site_eV": 1.62, "neighbours_there_Å": "O 2.40, O 2.47, O 2.48, O 2.48, O 2.51, O 2.53, O 2.54, O 2.55, O 3.21", "guest_moves_Å": 3.9, "film's_largest_move_Å": 1.8, "lesser_sites_passed": 2}, {"top_eV": 4.11, "neighbours_at_the_top_Å": "O 2.27, O 2.40, O 2.40, O 2.40, O 2.41, O 2.71, O 2.81, O 2.82, O 3.15", "next_site_eV": 1.8, "neighbours_there_Å": "O 2.35, O 2.38, O 2.38, O 2.52, O 2.62, O 2.62, O 3.09", "guest_moves_Å": 4.2, "film's_largest_move_Å": 1.0, "lesser_sites_passed": 1}, {"top_eV": 2.7, "neighbours_at_the_top_Å": "O 2.33, O 2.37, O 2.40, O 2.69, O 2.92, O 2.93, O 2.97, O 3.13", "next_site_eV": 2.41, "neighbours_there_Å": "O 2.38, O 2.38, O 2.47, O 2.54, O 2.62, O 2.66, O 2.68", "guest_moves_Å": 1.1, "film's_largest_move_Å": 0.9, "lesser_sites_passed": 2}], "film's_bonds_changed_at_the_end": {"broken": {"Ti–O": 12}, "made": {"Ti–O": 15}}, "lasting_change_in_the_film_eV": 2.66}}, "cell 2": {"search": "18 paths that a learned potential proposed, 613 pulls and 31 bands met 253 sites and 90 converged saddles, in 27,883 force calls, of which the last 5,139 gained little or nothing. It had gone on from a lower site that was found after it first ended.", "barrier_eV": {"r²SCAN": 2.95, "r²SCAN+rVV10": 2.92, "PBEsol": 2.79, "HSE06": 3.26, "DD-PBE0": 3.1}, "r²SCAN": {"lowest_site": {"film's_bonds_changed": {"broken": {"Ti–O": 14}, "made": {"Ti–O": 13}}, "neighbours_Å": "O 2.38, O 2.40, O 2.40, O 2.42, O 2.60, O 2.60, O 2.60, O 2.92", "guest's_Bader_charge_e": 2.24, "cell's_moment_μB": 0, "film's_strain_energy_eV": 2.0, "atoms_within_3.6_Å_of_the_guest_xyz": "O -1.91 -1.17 -0.80; O 0.98 1.44 1.65; O 1.50 -1.86 0.20; O 1.68 0.73 -1.58; O 0.27 2.54 -0.47; O -1.33 1.03 -1.98; O 0.40 -1.56 -2.04; O -2.45 1.59 0.04; Ti -3.16 0.27 -1.14; O 1.81 -1.14 2.67; Ti -1.46 2.89 -1.19; Ti -1.28 -1.60 -2.80; Ti 2.32 -0.86 -2.46; Ti 2.18 2.50 -1.19; Ti 2.39 0.70 2.58; Ti 0.38 3.30 1.38"}, "highest_top": {"distance_from_the_lowest_site_Å": 7.5, "film's_bonds_changed_since_then": {"broken": {"Ti–O": 15}, "made": {"Ti–O": 16}}, "neighbours_Å": "O 2.31, O 2.32, O 2.36, O 2.43, O 2.46, O 2.95, O 3.10, O 3.18", "guest's_Bader_charge_e": 2.23, "cell's_moment_μB": 0, "film's_strain_energy_eV": 5.29, "atoms_within_3.6_Å_of_the_guest_xyz": "O -0.24 1.69 -1.56; O -2.10 -0.02 0.99; O 0.72 1.08 1.98; O 2.09 -1.21 -0.27; O 0.14 -0.86 -2.30; O -0.81 2.75 0.70; O 0.37 -2.98 0.77; O -2.54 -0.72 -1.77; Ti 0.40 1.04 -3.08; Ti -0.89 1.94 2.61; Ti 1.80 -1.51 -2.44; O 2.18 0.53 -2.56; Ti -3.42 0.05 -0.08; O 2.63 -0.47 2.40"}, "hops": [{"top_eV": 0.39, "neighbours_at_the_top_Å": "O 2.27, O 2.38, O 2.40, O 2.59, O 2.94, O 3.10, O 3.13, O 3.16, O 3.25", "next_site_eV": 0.14, "neighbours_there_Å": "O 2.40, O 2.50, O 2.51, O 2.52, O 2.56, O 2.81, O 3.08", "guest_moves_Å": 1.7, "film's_largest_move_Å": 0.4}, {"top_eV": 1.33, "neighbours_at_the_top_Å": "O 2.40, O 2.45, O 2.45, O 2.59, O 2.62, O 2.64, O 2.66", "next_site_eV": 0.98, "neighbours_there_Å": "O 2.38, O 2.44, O 2.52, O 2.57, O 2.58, O 2.61, O 2.82", "guest_moves_Å": 0.9, "film's_largest_move_Å": 1.5, "lesser_sites_passed": 3}, {"top_eV": 1.44, "neighbours_at_the_top_Å": "O 2.31, O 2.47, O 2.50, O 2.81, O 2.87, O 2.87, O 2.87, O 3.07", "next_site_eV": 0.65, "neighbours_there_Å": "O 2.42, O 2.46, O 2.48, O 2.49, O 2.66, O 2.74, O 2.75, O 2.84", "guest_moves_Å": 2.3, "film's_largest_move_Å": 0.6}, {"top_eV": 2.34, "top_is": "the highest point of a pull or a band, as no saddle converged", "neighbours_at_the_top_Å": "O 2.34, O 2.38, O 2.44, O 2.45, O 2.46, O 2.49, O 2.95, O 3.08", "next_site_eV": 1.85, "neighbours_there_Å": "O 2.35, O 2.36, O 2.37, O 2.40, O 2.55, O 2.56, O 2.58, O 3.21", "guest_moves_Å": 2.4, "film's_largest_move_Å": 1.7, "lesser_sites_passed": 2}, {"top_eV": 2.95, "neighbours_at_the_top_Å": "O 2.31, O 2.32, O 2.36, O 2.43, O 2.46, O 2.95, O 3.10, O 3.18", "next_site_eV": 1.51, "neighbours_there_Å": "O 2.40, O 2.40, O 2.43, O 2.45, O 2.45, O 2.48, O 2.50, O 2.60", "guest_moves_Å": 3.6, "film's_largest_move_Å": 1.6, "lesser_sites_passed": 2}, {"top_eV": 2.89, "neighbours_at_the_top_Å": "O 2.26, O 2.36, O 2.37, O 2.48, O 2.78, O 2.89, O 2.92, O 3.28", "next_site_eV": 2.39, "neighbours_there_Å": "O 2.36, O 2.39, O 2.40, O 2.47, O 2.54, O 2.55, O 2.64, O 2.93", "guest_moves_Å": 2.9, "film's_largest_move_Å": 0.6, "lesser_sites_passed": 2}], "film's_bonds_changed_at_the_end": {"broken": {"Ti–O": 12}, "made": {"Ti–O": 11}}, "lasting_change_in_the_film_eV": 0.82}}, "cell 3": {"search": "3 paths that a learned potential proposed, 393 pulls and 23 bands met 176 sites and 42 converged saddles, in 20,610 force calls, of which the last 9,857 gained little or nothing.", "barrier_eV": {"r²SCAN": 4.56, "r²SCAN+rVV10": 4.6, "PBEsol": 4.16, "HSE06": 4.27, "DD-PBE0": 4.31}, "r²SCAN": {"lowest_site": {"film's_bonds_changed": {"broken": {"Ti–O": 11}, "made": {"Ti–O": 12}}, "neighbours_Å": "O 2.40, O 2.42, O 2.47, O 2.48, O 2.48, O 2.49, O 2.68, O 3.03, O 3.08, O 3.20", "guest's_Bader_charge_e": 2.26, "cell's_moment_μB": 0, "film's_strain_energy_eV": 2.31, "atoms_within_3.6_Å_of_the_guest_xyz": "O 1.73 0.12 1.66; O -1.41 -0.45 1.92; O 1.41 1.79 -0.96; O 1.76 -1.62 -0.66; O -1.60 1.80 0.61; O -0.58 -1.38 -2.00; O -1.06 1.13 -2.19; O -2.96 -0.41 -0.50; O 0.39 -2.13 2.18; O 1.33 0.05 -2.91; O -1.25 -3.00 -0.28; Ti 1.25 -1.82 -2.48; Ti 0.55 1.95 -2.66; Ti -2.30 -0.20 -2.43; Ti -2.04 1.24 2.39"}, "highest_top": {"distance_from_the_lowest_site_Å": 3.5, "film's_bonds_changed_since_then": {"broken": {"Ti–O": 4}}, "neighbours_Å": "O 2.24, O 2.33, O 2.34, O 2.42, O 2.50, O 2.65, O 2.93", "guest's_Bader_charge_e": 2.15, "cell's_moment_μB": 0, "film's_strain_energy_eV": 4.46, "atoms_within_3.6_Å_of_the_guest_xyz": "O 1.35 1.79 0.11; O 2.07 -0.91 0.58; O -1.51 -1.50 0.98; O -2.04 0.49 -1.21; O -1.31 1.96 0.84; O 0.32 0.76 -2.52; O -1.27 -1.55 -2.14; Ti -2.58 -1.32 -0.55; Ti 2.78 0.83 1.25; O 2.39 -0.73 -1.94; Ti 0.09 3.18 0.64; Ti 2.11 1.18 -2.23; Ti -1.35 0.31 -3.02; O -0.73 3.14 -1.20; O 1.85 0.66 2.83; Ti -2.47 2.39 -0.62; Ti -0.62 -3.03 1.68; O -0.65 -3.49 -0.18; O -1.13 0.40 3.36; Ti 2.83 -2.08 -0.69"}, "hops": [{"top_eV": 4.56, "neighbours_at_the_top_Å": "O 2.24, O 2.33, O 2.34, O 2.42, O 2.50, O 2.65, O 2.93", "next_site_eV": 2.07, "neighbours_there_Å": "O 2.31, O 2.40, O 2.43, O 2.44, O 2.49, O 2.51, O 2.67, O 3.09, O 3.12", "guest_moves_Å": 6.7, "film's_largest_move_Å": 1.3, "lesser_sites_passed": 3}, {"top_eV": 3.99, "neighbours_at_the_top_Å": "O 2.32, O 2.34, O 2.38, O 2.42, O 2.52, O 2.61, O 2.72, O 3.19", "next_site_eV": 2.12, "neighbours_there_Å": "O 2.39, O 2.41, O 2.42, O 2.48, O 2.48, O 2.49, O 2.53, O 3.23", "guest_moves_Å": 0.5, "film's_largest_move_Å": 1.5, "lesser_sites_passed": 4}, {"top_eV": 3.16, "neighbours_at_the_top_Å": "O 2.28, O 2.37, O 2.37, O 2.44, O 2.46, O 2.55, O 2.96, O 2.97, O 3.06", "next_site_eV": 2.16, "neighbours_there_Å": "O 2.31, O 2.33, O 2.38, O 2.44, O 2.49, O 2.63, O 2.83, O 2.88, O 2.91", "guest_moves_Å": 0.9, "film's_largest_move_Å": 1.6, "lesser_sites_passed": 2}, {"top_eV": 4.12, "neighbours_at_the_top_Å": "O 2.21, O 2.25, O 2.43, O 2.62, O 2.67, O 3.03, O 3.11", "next_site_eV": 1.53, "neighbours_there_Å": "O 2.33, O 2.35, O 2.40, O 2.45, O 2.62, O 3.06, O 3.06", "guest_moves_Å": 2.8, "film's_largest_move_Å": 2.4, "lesser_sites_passed": 3}, {"top_eV": 3.26, "neighbours_at_the_top_Å": "O 2.38, O 2.43, O 2.43, O 2.46, O 2.53, O 2.77, O 2.90, O 3.23, O 3.25", "next_site_eV": 1.44, "neighbours_there_Å": "O 2.30, O 2.32, O 2.39, O 2.44, O 2.72, O 2.89, O 3.08", "guest_moves_Å": 0.2, "film's_largest_move_Å": 1.0, "lesser_sites_passed": 1}, {"top_eV": 3.69, "neighbours_at_the_top_Å": "O 2.21, O 2.34, O 2.51, O 2.53, O 2.64, O 2.86, O 2.95, O 3.16", "next_site_eV": 3.51, "neighbours_there_Å": "O 2.26, O 2.36, O 2.49, O 2.52, O 2.64, O 2.69, O 2.90, O 2.94, O 3.02, O 3.31", "guest_moves_Å": 4.0, "film's_largest_move_Å": 0.6}], "film's_bonds_changed_at_the_end": {"broken": {"Ti–O": 25}, "made": {"Ti–O": 27}}, "lasting_change_in_the_film_eV": 0.97}}}, "doubts": ["Some of these results are doubtful; see the notes after them."], "notes_on_the_results": {"doubts": ["In cell 1 the guest leaves the film damaged, so a lower way probably exists, which may be a collective one.", "In cell 2 the guest leaves the film damaged, so a lower way probably exists, which may be a collective one.", "In cell 3 the guest leaves the film damaged, so a lower way probably exists, which may be a collective one."]}, "run_times": ["further relaxations at one charge, in r²SCAN at the searches' cutoff, in our DFT code, 3 runs (109 atoms): 1,202 to 1,682 s each on 8 vCPUs (AMD EPYC).", "a stretch of the search for hops, in r²SCAN at the searches' cutoff, in our DFT code, 5 runs (109 atoms): 966 to 7,999 s each on 8 vCPUs (AMD EPYC, Intel Xeon).", "searches for saddles and their ends with a learned potential, and not DFT, 8 runs (109 atoms): 452 to 956 s each on one shared H100.", "saddles from proposed paths, in r²SCAN at the searches' cutoff, in our DFT code, 3 runs (109 atoms): 2,081 to 7,738 s each on 8 vCPUs (AMD EPYC, Intel Xeon).", "a stretch of the search for hops, in r²SCAN at the searches' cutoff, in our DFT code, 8 runs (109 atoms): 2,408 to 8,634 s each on 16 vCPUs (AMD EPYC, Intel Xeon).", "single points in r²SCAN, with the search for lower states, in our DFT code, 13 runs (108 to 109 atoms): 122 to 1,546 s each on 8 vCPUs (AMD EPYC, AMD EPYC 9755, AMD EPYC 9845, Intel Xeon).", "single points in r²SCAN, then r²SCAN+rVV10, then PBEsol, with the search for lower states, in our DFT code, 8 runs (109 atoms): 153 to 482 s each on 8 vCPUs (AMD EPYC 9755, Intel Xeon).", "single points in HSE06, then DD-PBE0, with the search for lower states, in our DFT code, 4 runs (109 atoms): 319 to 735 s each on 16 vCPUs (Intel Xeon, Intel Xeon Platinum 8488C).", "relaxations of the film with the guest taken out, in r²SCAN at the searches' cutoff, in our DFT code, 4 runs (108 atoms): 200 to 991 s each on 4 vCPUs (AMD EPYC 9755, Intel Xeon).", "bands that could complete a lower chain, in r²SCAN at the searches' cutoff, in our DFT code, 4 runs (109 atoms): 28 to 71 s each on one H100.", "a stretch of the search for hops, in r²SCAN at the searches' cutoff, in our DFT code, 4 runs (109 atoms): 291 to 1,162 s each on one H100.", "saddles from proposed paths, in r²SCAN at the searches' cutoff, in our DFT code (109 atoms): 144 s on one H100.", "single points in HSE06, then DD-PBE0, with the search for lower states, in our DFT code, 4 runs (109 atoms): 16 to 18 s each on one H100."]}